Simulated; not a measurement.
{"series": "Ions by the loss of X from BBr2X, in the gas", "what_changes": "the ligand X", "about": "These values are gathered from the members' own records, and the series may have further members that aren't given here. A pair of members is compared in the methods that have both. The methods disagree on it if two put it in opposite orders, each by more than any stated margin, and it's otherwise too close to tell if one is within that margin. Signs are counted likewise. A percentage is null where the mean size is within the margin. Agreement between methods doesn't show that they're right.", "quantities": [{"quantity": "the threshold at 0 K of dissociative attachment, with the electron on what is lost, in eV", "methods_and_checks": ["A threshold is the least energy that an electron has to bring for the parts at rest, with no barrier or resonance calculated, and a negative one means that the step gives out energy. Single points in PySCF, in a triple-zeta basis with diffuse functions (quadruple zeta for CCSD(T)), on ωB97X-D3(BJ) structures, with a shared spin–orbit shift and, unless the value is vertical, zero-point energy. A member may never have been made. Each ion has the lowest form that any start reached. Other isomers weren't searched for, and may lie lower. Thresholds of attachment aren't checked against measurements."], "members": [{"member": "e⁻ + BHBr2 → BBr2 + H⁻ (X = H)", "ωB97M-V": 3.7, "PBE0-D3(BJ)": 3.64, "r²SCAN-D4": 3.48, "B2GP-PLYP-D3(BJ)": 3.81, "CCSD(T)": 3.67}, {"member": "e⁻ + BMeBr2 → BBr2 + CH3⁻ (X = Me)", "ωB97M-V": 4.52, "PBE0-D3(BJ)": 4.44, "r²SCAN-D4": 4.25, "B2GP-PLYP-D3(BJ)": 4.44, "CCSD(T)": 4.38}, {"member": "e⁻ + BFBr2 → BBr2 + F⁻ (X = F)", "ωB97M-V": 3.77, "PBE0-D3(BJ)": 3.62, "r²SCAN-D4": 3.56, "B2GP-PLYP-D3(BJ)": 3.6, "CCSD(T)": 3.66}, {"member": "e⁻ + BClBr2 → BBr2 + Cl⁻ (X = Cl)", "ωB97M-V": 1.54, "PBE0-D3(BJ)": 1.45, "r²SCAN-D4": 1.32, "B2GP-PLYP-D3(BJ)": 1.46, "CCSD(T)": 1.46}, {"member": "e⁻ + BBr3 → BBr2 + Br⁻ (X = Br)", "ωB97M-V": 1.02, "PBE0-D3(BJ)": 0.93, "r²SCAN-D4": 0.8, "B2GP-PLYP-D3(BJ)": 0.96, "CCSD(T)": 0.93}, {"member": "e⁻ + BBr2I → BBr2 + I⁻ (X = I)", "ωB97M-V": 0.46, "PBE0-D3(BJ)": 0.41, "r²SCAN-D4": 0.25, "B2GP-PLYP-D3(BJ)": 0.46, "CCSD(T)": 0.39}, {"member": "e⁻ + BBr2(SH) → BBr2 + SH⁻ (X = SH, sulfanyl)", "ωB97M-V": 2.26, "PBE0-D3(BJ)": 2.2, "r²SCAN-D4": 2.05, "B2GP-PLYP-D3(BJ)": 2.22, "CCSD(T)": 2.17}], "agreement": {"margin": 0.05, "all methods": {"on_each_member's_sign": {"agree": 7, "disagree": 0}, "on_each_pair's_order": {"agree": 20, "disagree": 1}}, "PBE0-D3(BJ) against ωB97M-V": {"on_each_member's_sign": {"agree": 7, "disagree": 0}, "on_each_pair's_order": {"agree": 20, "disagree": 0, "too_close_to_tell": 1}, "mean_difference": -0.0829, "mean_absolute_difference_as_percent_of_the_mean_size": 3.4, "mean_absolute_difference_in_changes_between_members_as_percent_of_their_mean_size": 2.0}, "r²SCAN-D4 against ωB97M-V": {"on_each_member's_sign": {"agree": 7, "disagree": 0}, "on_each_pair's_order": {"agree": 21, "disagree": 0}, "mean_difference": -0.223, "mean_absolute_difference_as_percent_of_the_mean_size": 9.0, "mean_absolute_difference_in_changes_between_members_as_percent_of_their_mean_size": 1.1}, "B2GP-PLYP-D3(BJ) against ωB97M-V": {"on_each_member's_sign": {"agree": 7, "disagree": 0}, "on_each_pair's_order": {"agree": 20, "disagree": 1}, "mean_difference": -0.0457, "mean_absolute_difference_as_percent_of_the_mean_size": 3.1, "mean_absolute_difference_in_changes_between_members_as_percent_of_their_mean_size": 5.2}, "CCSD(T) against ωB97M-V": {"on_each_member's_sign": {"agree": 7, "disagree": 0}, "on_each_pair's_order": {"agree": 20, "disagree": 0, "too_close_to_tell": 1}, "mean_difference": -0.0871, "mean_absolute_difference_as_percent_of_the_mean_size": 3.5, "mean_absolute_difference_in_changes_between_members_as_percent_of_their_mean_size": 2.1}}}, {"quantity": "the threshold at 0 K of dissociative ionisation, in eV", "methods_and_checks": ["A threshold is the least energy that an electron has to bring for the parts at rest, with no barrier or resonance calculated, and a negative one means that the step gives out energy. Single points in PySCF, in a triple-zeta basis with diffuse functions (quadruple zeta for CCSD(T)), on ωB97X-D3(BJ) structures, with a shared spin–orbit shift and, unless the value is vertical, zero-point energy. A member may never have been made. Each ion has the lowest form that any start reached. Other isomers weren't searched for, and may lie lower. The check that follows covers only the members that are marked as within it. On 16 measured thresholds of dissociative ionisation (of halomethanes, three hydrides and three carbonyls), ωB97M-V is off by a mean of 0.25 eV (2.1%), which passes the limit of 3% that was set beforehand, as do its trends."], "members": [{"member": "e⁻ + BHBr2 → BBr2⁺ + H + 2 e⁻ (X = H)", "ωB97M-V": 11.47, "PBE0-D3(BJ)": 11.43, "r²SCAN-D4": 11.41, "B2GP-PLYP-D3(BJ)": 11.39, "CCSD(T)": 11.51}, {"member": "e⁻ + BMeBr2 → BBr2⁺ + CH3 + 2 e⁻ (X = Me)", "ωB97M-V": 11.58, "PBE0-D3(BJ)": 11.58, "r²SCAN-D4": 11.36, "B2GP-PLYP-D3(BJ)": 11.46, "CCSD(T)": 11.56}, {"member": "e⁻ + BFBr2 → BBr2⁺ + F + 2 e⁻ (X = F)", "ωB97M-V": 14.12, "PBE0-D3(BJ)": 14.05, "r²SCAN-D4": 14.09, "B2GP-PLYP-D3(BJ)": 14.02, "CCSD(T)": 14.12}, {"member": "e⁻ + BClBr2 → BBr2⁺ + Cl + 2 e⁻ (X = Cl)", "ωB97M-V": 12.14, "PBE0-D3(BJ)": 12.18, "r²SCAN-D4": 12.14, "B2GP-PLYP-D3(BJ)": 12.03, "CCSD(T)": 12.11}, {"member": "e⁻ + BBr3 → BBr2⁺ + Br + 2 e⁻ (X = Br)", "ωB97M-V": 11.26, "PBE0-D3(BJ)": 11.41, "r²SCAN-D4": 11.37, "B2GP-PLYP-D3(BJ)": 11.26, "CCSD(T)": 11.31}, {"member": "e⁻ + BBr2I → BBr2⁺ + I + 2 e⁻ (X = I)", "ωB97M-V": 10.4, "PBE0-D3(BJ)": 10.6, "r²SCAN-D4": 10.51, "B2GP-PLYP-D3(BJ)": 10.44, "CCSD(T)": 10.45}, {"member": "e⁻ + BBr2(SH) → BBr2⁺ + SH + 2 e⁻ (X = SH, sulfanyl)", "ωB97M-V": 11.54, "PBE0-D3(BJ)": 11.61, "r²SCAN-D4": 11.51, "B2GP-PLYP-D3(BJ)": 11.47, "CCSD(T)": 11.55}], "agreement": {"margin": 0.05, "all methods": {"on_each_member's_sign": {"agree": 7, "disagree": 0}, "on_each_pair's_order": {"agree": 16, "disagree": 0, "too_close_to_tell": 5}}, "PBE0-D3(BJ) against ωB97M-V": {"on_each_member's_sign": {"agree": 7, "disagree": 0}, "on_each_pair's_order": {"agree": 19, "disagree": 0, "too_close_to_tell": 2}, "mean_difference": 0.05, "mean_absolute_difference_as_percent_of_the_mean_size": 0.7, "mean_absolute_difference_in_changes_between_members_as_percent_of_their_mean_size": 9.7}, "r²SCAN-D4 against ωB97M-V": {"on_each_member's_sign": {"agree": 7, "disagree": 0}, "on_each_pair's_order": {"agree": 17, "disagree": 0, "too_close_to_tell": 4}, "mean_difference": -0.0171, "mean_absolute_difference_as_percent_of_the_mean_size": 0.7, "mean_absolute_difference_in_changes_between_members_as_percent_of_their_mean_size": 10.4}, "B2GP-PLYP-D3(BJ) against ωB97M-V": {"on_each_member's_sign": {"agree": 7, "disagree": 0}, "on_each_pair's_order": {"agree": 20, "disagree": 0, "too_close_to_tell": 1}, "mean_difference": -0.0629, "mean_absolute_difference_as_percent_of_the_mean_size": 0.6, "mean_absolute_difference_in_changes_between_members_as_percent_of_their_mean_size": 5.6}, "CCSD(T) against ωB97M-V": {"on_each_member's_sign": {"agree": 7, "disagree": 0}, "on_each_pair's_order": {"agree": 18, "disagree": 0, "too_close_to_tell": 3}, "mean_difference": 0.0143, "mean_absolute_difference_as_percent_of_the_mean_size": 0.2, "mean_absolute_difference_in_changes_between_members_as_percent_of_their_mean_size": 3.2}}}, {"quantity": "the threshold at 0 K of dissociative attachment, with the electron on what remains, in eV", "methods_and_checks": ["A threshold is the least energy that an electron has to bring for the parts at rest, with no barrier or resonance calculated, and a negative one means that the step gives out energy. Single points in PySCF, in a triple-zeta basis with diffuse functions (quadruple zeta for CCSD(T)), on ωB97X-D3(BJ) structures, with a shared spin–orbit shift and, unless the value is vertical, zero-point energy. A member may never have been made. Each ion has the lowest form that any start reached. Other isomers weren't searched for, and may lie lower. Thresholds of attachment aren't checked against measurements."], "members": [{"member": "e⁻ + BHBr2 → BBr2⁻ + H (X = H)", "ωB97M-V": 2.77, "PBE0-D3(BJ)": 2.77, "r²SCAN-D4": 2.78, "B2GP-PLYP-D3(BJ)": 2.83, "CCSD(T)": 2.68}, {"member": "e⁻ + BMeBr2 → BBr2⁻ + CH3 (X = Me)", "ωB97M-V": 2.88, "PBE0-D3(BJ)": 2.92, "r²SCAN-D4": 2.73, "B2GP-PLYP-D3(BJ)": 2.89, "CCSD(T)": 2.72}, {"member": "e⁻ + BFBr2 → BBr2⁻ + F (X = F)", "ωB97M-V": 5.42, "PBE0-D3(BJ)": 5.39, "r²SCAN-D4": 5.46, "B2GP-PLYP-D3(BJ)": 5.46, "CCSD(T)": 5.29}, {"member": "e⁻ + BClBr2 → BBr2⁻ + Cl (X = Cl)", "ωB97M-V": 3.43, "PBE0-D3(BJ)": 3.52, "r²SCAN-D4": 3.5, "B2GP-PLYP-D3(BJ)": 3.47, "CCSD(T)": 3.27}, {"member": "e⁻ + BBr3 → BBr2⁻ + Br (X = Br)", "ωB97M-V": 2.56, "PBE0-D3(BJ)": 2.75, "r²SCAN-D4": 2.74, "B2GP-PLYP-D3(BJ)": 2.7, "CCSD(T)": 2.47}, {"member": "e⁻ + BBr2I → BBr2⁻ + I (X = I)", "ωB97M-V": 1.69, "PBE0-D3(BJ)": 1.93, "r²SCAN-D4": 1.87, "B2GP-PLYP-D3(BJ)": 1.88, "CCSD(T)": 1.62}, {"member": "e⁻ + BBr2(SH) → BBr2⁻ + SH (X = SH, sulfanyl)", "ωB97M-V": 2.84, "PBE0-D3(BJ)": 2.95, "r²SCAN-D4": 2.87, "B2GP-PLYP-D3(BJ)": 2.91, "CCSD(T)": 2.71}], "agreement": {"margin": 0.05, "all methods": {"on_each_member's_sign": {"agree": 7, "disagree": 0}, "on_each_pair's_order": {"agree": 16, "disagree": 0, "too_close_to_tell": 5}}, "PBE0-D3(BJ) against ωB97M-V": {"on_each_member's_sign": {"agree": 7, "disagree": 0}, "on_each_pair's_order": {"agree": 19, "disagree": 0, "too_close_to_tell": 2}, "mean_difference": 0.0914, "mean_absolute_difference_as_percent_of_the_mean_size": 3.2, "mean_absolute_difference_in_changes_between_members_as_percent_of_their_mean_size": 9.7}, "r²SCAN-D4 against ωB97M-V": {"on_each_member's_sign": {"agree": 7, "disagree": 0}, "on_each_pair's_order": {"agree": 17, "disagree": 0, "too_close_to_tell": 4}, "mean_difference": 0.0514, "mean_absolute_difference_as_percent_of_the_mean_size": 3.1, "mean_absolute_difference_in_changes_between_members_as_percent_of_their_mean_size": 10.5}, "B2GP-PLYP-D3(BJ) against ωB97M-V": {"on_each_member's_sign": {"agree": 7, "disagree": 0}, "on_each_pair's_order": {"agree": 20, "disagree": 0, "too_close_to_tell": 1}, "mean_difference": 0.0786, "mean_absolute_difference_as_percent_of_the_mean_size": 2.5, "mean_absolute_difference_in_changes_between_members_as_percent_of_their_mean_size": 5.9}, "CCSD(T) against ωB97M-V": {"on_each_member's_sign": {"agree": 7, "disagree": 0}, "on_each_pair's_order": {"agree": 18, "disagree": 0, "too_close_to_tell": 3}, "mean_difference": -0.119, "mean_absolute_difference_as_percent_of_the_mean_size": 3.8, "mean_absolute_difference_in_changes_between_members_as_percent_of_their_mean_size": 3.5}}}]}